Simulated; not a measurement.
{"formula": "BaZnSn2F8", "space_group": "P-1", "property": "infrared spectrum", "method": {"name": "r²SCAN+rVV10, from the harmonic vibrations at Γ and the Born charges, with the response to a field in r²SCAN", "program": "dft", "known_error": "In our tests of r²SCAN on 200 measured infrared and Raman lines of 41 crystals, half of the frequencies were within 1.6% and nine in ten within 7%, soft ones worst, but no intensity was compared with a measurement."}, "notes": ["By symmetry, the optical modes are 15Ag, seen in Raman spectra alone; and 18Au, seen in infrared spectra alone.", "Only a few kinds of bond are examined in naming a mode's motion, so it may also stretch others.", "The lines are at their harmonic, transverse frequencies. Stability away from Γ wasn't calculated. Intensities are areas, averaged over directions and for a mole of the formula as it's written. A relative one has the largest as 100, and is null where symmetry forbids the line. Only the main shares of the kinetic energy are given.", "The values leave out spin–orbit coupling.", "The remaining notes are on the crystal's structure and ground state.", "The gap of a halide in r²SCAN+rVV10 is typically 25 to 35% too narrow, by our tests."], "caution": "Some of these results are doubtful; see the notes after them.", "values": {"infrared_active_lines": 18, "strongest_line_cm-1": 343, "its_intensity_km_per_mol": 442, "total_intensity_km_per_mol": 3756, "highest_polar_longitudinal_frequency_cm-1": 477, "lines": [{"frequency_cm-1": 31, "symmetry": "Au", "relative_intensity": 27, "raman_active": false, "kinetic_energy": "Zn 47%, Ba 23%, F 23%"}, {"frequency_cm-1": 50, "symmetry": "Au", "relative_intensity": 22, "raman_active": false, "kinetic_energy": "Sn 33%, Ba 27%, F 21%"}, {"frequency_cm-1": 54, "symmetry": "Au", "relative_intensity": 34, "raman_active": false, "kinetic_energy": "Ba 40%, F 20%, Sn 20%"}, {"frequency_cm-1": 66, "symmetry": "Ag", "relative_intensity": null, "raman_active": true, "kinetic_energy": "Sn 89%"}, {"frequency_cm-1": 78, "symmetry": "Ag", "relative_intensity": null, "raman_active": true, "kinetic_energy": "Sn 68%, F 32%"}, {"frequency_cm-1": 91, "symmetry": "Au", "relative_intensity": 74, "raman_active": false, "kinetic_energy": "F 58%, Sn 18%, Ba 16%"}, {"frequency_cm-1": 105, "symmetry": "Au", "relative_intensity": 10, "raman_active": false, "kinetic_energy": "F 64%, Ba 20%"}, {"frequency_cm-1": 107, "symmetry": "Ag", "relative_intensity": null, "raman_active": true, "kinetic_energy": "F 70%, Sn 30%"}, {"frequency_cm-1": 119, "symmetry": "Au", "relative_intensity": 26, "raman_active": false, "kinetic_energy": "Ba 50%, Sn 24%, F 21%"}, {"frequency_cm-1": 137, "symmetry": "Ag", "relative_intensity": null, "raman_active": true, "kinetic_energy": "F 62%, Sn 38%"}, {"frequency_cm-1": 143, "symmetry": "Ag", "relative_intensity": null, "raman_active": true, "kinetic_energy": "F 78%, Sn 22%"}, {"frequency_cm-1": 144, "symmetry": "Au", "relative_intensity": 94, "raman_active": false, "kinetic_energy": "F 57%, Sn 22%, Zn 21%"}, {"frequency_cm-1": 163, "symmetry": "Au", "relative_intensity": 55, "raman_active": false, "kinetic_energy": "F 54%, Ba 31%"}, {"frequency_cm-1": 172, "symmetry": "Ag", "relative_intensity": null, "raman_active": true, "kinetic_energy": "F 88%"}, {"frequency_cm-1": 179, "symmetry": "Ag", "relative_intensity": null, "raman_active": true, "kinetic_energy": "F 85%, Sn 15%"}, {"frequency_cm-1": 181, "symmetry": "Au", "relative_intensity": 72, "raman_active": false, "kinetic_energy": "F 72%"}, {"frequency_cm-1": 200, "symmetry": "Au", "relative_intensity": 8, "raman_active": false, "kinetic_energy": "F 65%, Zn 27%", "motion": "bends ZnF₆ groups"}, {"frequency_cm-1": 205, "symmetry": "Au", "relative_intensity": 52, "raman_active": false, "kinetic_energy": "F 81%"}, {"frequency_cm-1": 212, "symmetry": "Ag", "relative_intensity": null, "raman_active": true, "kinetic_energy": "F 96%", "motion": "bends ZnF₆ groups"}, {"frequency_cm-1": 221, "symmetry": "Au", "relative_intensity": 6, "raman_active": false, "kinetic_energy": "F 73%", "motion": "bends ZnF₆ groups"}, {"frequency_cm-1": 227, "symmetry": "Ag", "relative_intensity": null, "raman_active": true, "kinetic_energy": "F 93%", "motion": "stretches Sn–F"}, {"frequency_cm-1": 264, "symmetry": "Au", "relative_intensity": 97, "raman_active": false, "kinetic_energy": "F 91%", "motion": "bends ZnF₆ groups"}, {"frequency_cm-1": 270, "symmetry": "Ag", "relative_intensity": null, "raman_active": true, "kinetic_energy": "F 98%"}, {"frequency_cm-1": 274, "symmetry": "Au", "relative_intensity": 94, "raman_active": false, "kinetic_energy": "F 84%", "motion": "bends ZnF₆ groups"}, {"frequency_cm-1": 279, "symmetry": "Ag", "relative_intensity": null, "raman_active": true, "kinetic_energy": "F 99%", "motion": "turns ZnF₆ groups"}, {"frequency_cm-1": 285, "symmetry": "Au", "relative_intensity": 46, "raman_active": false, "kinetic_energy": "F 94%", "motion": "bends ZnF₆ groups"}, {"frequency_cm-1": 315, "symmetry": "Ag", "relative_intensity": null, "raman_active": true, "kinetic_energy": "F 96%", "motion": "stretches Sn–F"}, {"frequency_cm-1": 341, "symmetry": "Ag", "relative_intensity": null, "raman_active": true, "kinetic_energy": "F 99%", "motion": "bends ZnF₆ groups"}, {"frequency_cm-1": 343, "symmetry": "Au", "relative_intensity": 100, "raman_active": false, "kinetic_energy": "F 94%", "motion": "stretches Sn–F"}, {"frequency_cm-1": 373, "symmetry": "Ag", "relative_intensity": null, "raman_active": true, "kinetic_energy": "F 92%", "motion": "stretches Sn–F"}, {"frequency_cm-1": 402, "symmetry": "Au", "relative_intensity": 10, "raman_active": false, "kinetic_energy": "F 81%, Zn 18%", "motion": "stretches Zn–F antisymmetrically"}, {"frequency_cm-1": 433, "symmetry": "Ag", "relative_intensity": null, "raman_active": true, "kinetic_energy": "F 99%", "motion": "stretches Zn–F"}, {"frequency_cm-1": 439, "symmetry": "Au", "relative_intensity": 23, "raman_active": false, "kinetic_energy": "F 69%, Zn 30%", "motion": "stretches Zn–F antisymmetrically"}]}, "structure": {"cell": {"a": 4.446, "b": 6.038, "c": 7.099, "alpha": 93.69, "beta": 75.26, "gamma": 91.35}, "sites": [["Ba", "1a", 0, 0, 0], ["Zn", "1b", 0, 0, 0.5], ["Sn", "2i", 0.3939, 0.5768, 0.2871], ["F", "2i", 0.0586, 0.766, 0.6608], ["F", "2i", 0.0573, 0.2865, 0.7211], ["F", "2i", 0.4212, 0.9409, 0.3227], ["F", "2i", 0.4898, 0.2873, 1.0001]], "relaxed_in": "r²SCAN+rVV10", "starting_structure": "a calculated one from the Alexandria database"}, "ground_state": {"method": "r²SCAN+rVV10", "program": "dft", "energy_above_hull_meV_per_atom": 74, "magnetic_order": "none"}, "notes_on_the_results": {"notes": ["The second strongest line, at 264 cm⁻¹, is 97% as strong as the strongest, so a small error could make them change places.", "The Born charges, as means over directions and each element's atoms, are 2.80 for Ba, 2.22 for Zn, 3.16 for Sn and −1.42 for F. A line's dipole needn't follow from the mean Born charges, since their principal values run from 1.80 to 2.73 for Zn and from −2.52 to −0.76 for F.", "The remaining notes are on the crystal's structure and ground state.", "The crystal's relaxation moved far from the starting structure."]}, "run_times": {"this_property": ["r²SCAN+rVV10 finite-difference Γ-point phonons with their ground state (12 atoms, 54 k-points): 53 s on 16 vCPUs (AMD EPYC).", "r²SCAN DFPT permittivity and Born charges with their ground state (12 atoms, 54 k-points, further k-points of its own for the field's response): 20 s on 16 vCPUs (AMD EPYC).", "Together these used 19 vCPU-minutes."]}}